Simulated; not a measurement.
{"property": "adsorption energy", "adsorbate": "iPrOH", "adsorbate_name": "isopropanol", "adsorbate_formula": "C3H8O", "surface": "bare C54-TiSi₂(001)", "series": ["Adsorption of water and the alcohols, ROH, on bare C54-TiSi₂(001), changing the group R", "Adsorption of iPrOH on bare silicides and aluminides, changing the compound"], "definition": "The energy of the slab with one adsorbate, less those of the relaxed clean slab and the free adsorbate, so that a negative one means binding. It has no zero-point, thermal or spin–orbit term.", "method": "Plane-wave PAW DFT, with a dipole correction and Gaussian smearing of 0.2 eV, extrapolated to none. r²SCAN+rVV10 relaxed the slabs at a cutoff of 570 eV with a shifted 2×2 mesh, and their energies are single points with a Γ-centred 3×3 mesh. rev-vdW-DF2, vdW-DF2 and optB88-vdW each relaxed the lowest structure and its references again, with no search of its own (so a looser form may be lower in it) and with the slab scaled to its own lattice, at 510 eV (570 for vdW-DF2 and optB88-vdW). The free adsorbate is in a box, at Γ with 0.01 eV of smearing, relaxed from a conformer that the learned potential OrbMol chose. The DFT code's cutoffs are the middle of a smooth edge, and its single points have its search for lower electronic states. The slab's runs have no spin.", "slab": "The slab was cut from the bulk crystal, with 4 atomic layers. The lowest 2 are held at the bulk's places. Its cell has 32 Ti and 64 Si, and one adsorbate on one side, which is 0.64 per nm².", "search": "The learned potential PET-MAD with D3 and another learned potential proposed poses from 240 starts and 48 further moves. DFT took a few steps in 10 trials, and went on to relax 4. The search was for the whole molecule, and didn't look for its reactions, whose products may lie much lower. Starts were put in contact, so a barrier may lie between the gas and a structure here.", "known_errors": "This sort of face wasn't checked against measurements. On others r²SCAN+rVV10 mostly bound small adsorbates too strongly, with mean errors of 23% for atoms, radicals and CO on bare metals, 31% for other molecules there and 41% on bare conducting compounds. Against the RPA on its own structures, on Cu, Ru, Mo and TiN, r²SCAN+rVV10 bound molecules more strongly by 0.42 eV on average (44%, in 38 cases), and atoms and radicals by 0.45 eV (12%, in 17). rev-vdW-DF2 did so by 21% and 13%. In 70 random cases, two searches that were at least as thorough as this one differed by over 0.05 eV in five (by up to 1.2 eV, or about 50%), and in a sixth only one of them found a minimum with the molecule whole. So a lower structure is missed in a few per cent or more. In 25 cases, 1.3 to 2 times the area moved the energy by 0.02 eV on average (1%), and 0.19 at most. On ten metallic faces two more held layers moved CO's and O's energies by 0.06 eV on average (2%), and by 0.13 at most.", "notes": ["This four-layer slab takes a slight (2×1) distortion, which is calculated and not a measured one.", "The energies here count from a higher, metastable form."], "adsorption_energy_eV": {"r²SCAN+rVV10": -1.31, "rev-vdW-DF2": -1.23, "vdW-DF2": null, "optB88-vdW": null}, "why_null": {"vdW-DF2": "The slab doesn't keep its form in that functional, where atoms of the clean one moved by up to 1.0 Å.", "optB88-vdW": "The slab doesn't keep its form in that functional, where atoms of the clean one moved by up to 1.2 Å."}, "agreement": "The 2 functionals agree on the sign. They span 0.08 eV, or 6% of r²SCAN+rVV10's value.", "log10_of_the_desorption_rate_per_s": {"about": "Only an estimate, which takes the binding energy for the barrier. Its prefactor of 1e16 per second is assumed, and could be off by two or three powers of ten. Each 0.1 eV of error in the energy is about another, and r²SCAN+rVV10 mostly binds too strongly, so the true rate is probably higher, and may lie outside the range. A reaction may come first.", "150 °C": {"r²SCAN+rVV10": 0, "range_over_the_functionals": [0, 1]}, "300 °C": {"r²SCAN+rVV10": 4, "range_over_the_functionals": [4, 5]}}, "in_r²SCAN+rVV10": {"geometry": {"about": "A bond here is a distance within 0.4 Å of the sum of two covalent radii, or 0.3 Å with H.", "binding": "Its O is bonded to 1 Ti of the surface.", "bonds_to_the_surface": {"adsorbate O (which had bonds to 1 C and 1 H) to surface Ti": {"ang": [2.12], "bond_index_ICOBI": [0.33]}}, "height_of_its_lowest_O_over_the_outermost_Si_and_Ti_ang": 2.21, "its_most_changed_bonds_free_and_adsorbed_ang": {"C–O": [[1.432, 1.458]]}, "angles_free_and_adsorbed_deg": {"at its bonded O": [[108.0], [111.3]]}, "largest_move_in_the_slab_but_for_H_ang": {"Ti": 0.12}, "shortest_distance_to_its_periodic_images_ang": 8.77}, "parts_of_the_energy_eV": {"straining_the_slab": 0.06, "straining_the_adsorbate": 0.05, "joining_the_two_in_those_shapes": -1.42}, "rVV10's_term_within_the_whole_eV": -0.28, "bader_charges_e": {"net_on_the_adsorbate's_atoms": -0.01, "at_its_closest_bonds_before_and_after": {"adsorbate O (which had bonds to 1 C and 1 H)": [-1.11, -1.2], "surface Ti": [1.23, 1.36]}}, "dipole_of_the_free_adsorbate_debye": 1.6, "work_function_clean_and_covered_eV": [3.84, 3.18], "d_band_centre_of_the_clean_site_from_the_fermi_level_eV": {"Ti": 0.97}, "structure": {"about": "In Å, from the slab's nearest atom, with z along the outward normal.", "cell_ang": [[12.547, 0.0, 0.0], [-1.763, 12.492, 0.0], [0.0, 0.0, 27.0]], "adsorbate": ["C -1.40 0.63 4.02", "C -0.89 -0.50 3.15", "C -0.14 -1.58 3.90", "O -0.02 0.05 2.12", "H -0.58 1.10 4.56", "H -1.90 1.38 3.41", "H -2.11 0.24 4.75", "H -1.71 -0.93 2.57", "H 0.22 -2.34 3.20", "H 0.71 -1.17 4.43", "H -0.80 -2.06 4.63", "H 0.77 0.46 2.50"], "nearest_atoms_of_the_slab": ["Ti 0.00 0.00 0.00", "Si -1.68 -2.35 -0.13", "Si 1.91 1.95 -0.04", "Si -2.72 0.70 -0.13", "Si 2.79 -0.43 -0.05", "Si 0.86 -2.46 -0.13", "Si -0.87 2.72 -0.03", "Ti -4.34 -1.65 -0.13", "Ti -0.76 -4.77 -0.12", "Ti -3.60 3.13 -0.12"]}}, "as_the_other_functionals_relaxed_it": {"rev-vdW-DF2": {"lattice_longer_by_percent": 0.6, "bond_from_its_O_to_Ti_ang": 2.12}}, "orbital_levels_from_the_vacuum_eV": {"about": "An empty level within 1.2 eV of the vacuum is left out.", "r²SCAN+rVV10": {"free_adsorbate": {"highest_filled": -6.49}}}, "runs_below": "They are those on the slab with its adsorbate, and any that ran out of memory. The references' had like inputs, and are left out with their warnings. The first steps were stopped after six on purpose, which the DFT code can call a failure.", "run_times": ["relaxations with a learned potential, and not DFT (108 atoms): 14 s on one shared H100.", "search for poses with the learned potential PET-MAD-S 1.6.0 and D3 (108 atoms): 1,455 s on 16 vCPUs (AMD EPYC).", "r²SCAN+rVV10 first steps from several poses in the DFT code, 3 runs (108 atoms): 1,047 to 1,630 s each on 8 vCPUs (Intel Xeon).", "r²SCAN+rVV10 relaxation, 4 runs (108 atoms): 802 to 2,005 s each on 8 vCPUs (AMD EPYC, Intel Xeon).", "r²SCAN+rVV10 single point, 5 runs (108 atoms): 308 to 1,136 s each on 16 vCPUs (AMD EPYC, Intel Xeon).", "rev-vdW-DF2 relaxation (108 atoms): 833 s on 8 vCPUs (Intel Xeon).", "rev-vdW-DF2 single point (108 atoms): 66 s on 16 vCPUs (AMD EPYC).", "vdW-DF2 relaxation (108 atoms): 2,098 s on 8 vCPUs (Intel Xeon).", "vdW-DF2 single point (108 atoms): 151 s on 16 vCPUs (Intel Xeon).", "optB88-vdW relaxation (108 atoms): 1,257 s on 8 vCPUs (AMD EPYC).", "optB88-vdW single point (108 atoms): 105 s on 16 vCPUs (Intel Xeon)."]}